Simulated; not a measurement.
{"formula": "Sr2Mg", "space_group": "P4/mmm", "property": "electric field gradients and quadrupole couplings", "method": {"name": "r²SCAN", "program": "dft", "known_error": "In our tests on 74 crystals, 83 quadrupole couplings of various elements lay typically 10% from the measured ones, and within 25% four times in five, though small ones can be far off."}, "notes": ["The gradients are for atoms at rest. Vzz is the tensor's principal value of largest size. A coupling is the size of eQVzz/h, for the isotope's tabulated quadrupole moment Q (Stone, IAEA, INDC(NDS)-0833, 2021). A site's number counts its element's sites in the structure's order."], "caution": "Some of these results are doubtful; see the notes after them.", "values": {"sites": {"Sr1": {"Vzz_1e21_V_per_m2": 0.54, "asymmetry": 0.0, "isotope": "87Sr", "quadrupole_coupling_size_MHz": 3.95, "highest_NQR_line_MHz": 0.658}, "Sr2": {"Vzz_1e21_V_per_m2": -0.58, "asymmetry": 0.0, "isotope": "87Sr", "quadrupole_coupling_size_MHz": 4.29, "highest_NQR_line_MHz": 0.715}, "Sr3": {"Vzz_1e21_V_per_m2": 0.22, "asymmetry": 0.0, "isotope": "87Sr", "quadrupole_coupling_size_MHz": 1.61, "highest_NQR_line_MHz": 0.268}, "Mg": {"Vzz_1e21_V_per_m2": 0.11, "asymmetry": 0.0, "Vzz_axis": "along c", "isotope": "25Mg", "quadrupole_coupling_size_MHz": 0.513, "highest_NQR_line_MHz": 0.154}}}, "structure": {"cell": {"a": 4.231, "c": 14.587}, "sites": [["Sr", "1a", 0, 0, 0], ["Sr", "1d", 0.5, 0.5, 0.5], ["Sr", "2g", 0, 0, 0.2839], ["Mg", "2h", 0.5, 0.5, 0.1426]], "relaxed_in": "r²SCAN", "starting_structure": "a calculated one from the Alexandria database"}, "ground_state": {"method": "r²SCAN", "program": "dft", "energy_above_hull_meV_per_atom": 28, "magnetic_order": "none"}, "notes_on_the_results": {"notes": ["At Mg, a coarser mesh of k-points changes the gradient by 8%.", "At Sr1, Sr2 and Sr3, a coarser mesh of k-points may change the gradient by up to a quarter, or by 0.04 × 10²¹ V/m² where it is small."]}, "run_times": {"this_property": ["r²SCAN single point with electric field gradients (6 atoms, 1,536 k-points): 8 s on 16 vCPUs (Intel Xeon).", "r²SCAN single point with electric field gradients (6 atoms, 726 k-points): 11 s on 4 vCPUs (AMD EPYC).", "Together these used 2.9 vCPU-minutes."]}}